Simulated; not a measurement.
{"formula": "KEuCuH4", "space_group": "P2_1/m", "property": "magnetic ordering temperature, exchange couplings and magnons", "method": {"name": "r²SCAN+U (U = 5.4 eV on Eu) linear response, with a classical Monte Carlo", "program": "The DFT code and UppASD 6.0.2", "known_error": "It gave 0.5 to 2.9 times the measured one, and came within a quarter for none."}, "notes": ["These values belong to the calculated collinear order, which may well not be the real one, and another order would have others.", "The spins are turned slightly, with all the electrons free to relax, and the energy is mapped on E = −Σ J e·e over pairs of unit vectors, so a positive J favours parallel spins.", "The Curie–Weiss temperature is much rougher than an ordering temperature, and can have the wrong sign where couplings compete.", "A coupling's neighbours are the number of such pairs that an atom of its first site has, on average.", "With the same couplings, quantum spins S would have mean-field and Curie–Weiss temperatures (S + 1)/S times as large as these classical ones.", "The model leaves out the spins' dipolar energy, which matters where they order at a few kelvin.", "With a U the couplings and magnons may still be too strong. Classical spins order too low, which can hide that in the temperature.", "The remaining notes are on the crystal's structure and ground state.", "r²SCAN can make the volume of a compound of divalent Eu 5% too small.", "r²SCAN puts europium's filled 4f states too high, so the real gap may be much wider than r²SCAN's.", "r²SCAN can choose the wrong magnetic order, or give one to a crystal that really has none."], "caution": "Some of these results are doubtful; see the notes after them.", "values": {"curie_temperature_K": 7.0, "mean_field_temperature_K": 20, "curie_weiss_temperature_K": 20, "model_keeps_the_order": true, "magnon_bandwidth_meV": 3.4, "spin_wave_stiffness_meV_Å2": 1.1, "exchange_stiffness_pJ_per_m": 0.03, "mean_spins_with_what_they_induce_μB": {"Eu": 7.0}, "chief_couplings": [{"pair": "Eu–Eu", "distance_Å": 3.61, "neighbours": 2, "J_meV": 2.2}, {"pair": "Eu–Eu", "distance_Å": 4.04, "neighbours": 2, "J_meV": 0.85}, {"pair": "Eu–Eu", "distance_Å": 5.36, "neighbours": 2, "J_meV": -0.2}, {"pair": "Eu–Eu", "distance_Å": 5.41, "neighbours": 2, "J_meV": -0.2}]}, "structure": {"cell": {"a": 5.363, "b": 5.408, "c": 7.543, "beta": 96.5}, "sites": [["K", "2e", 0.2378, 0.25, 0.4], ["Eu", "2e", 0.7189, 0.25, 0.9812], ["Cu", "2e", 0.204, 0.25, 0.8069], ["H", "2e", 0.2044, 0.25, 0.0258], ["H", "2e", 0.9265, 0.25, 0.703], ["H", "4f", 0.3863, 0.0169, 0.7719]], "relaxed_in": "r²SCAN", "starting_structure": "a guess, made by putting other elements into another crystal's structure, and relaxing or resizing it with learned potentials"}, "ground_state": {"method": "r²SCAN", "program": "dft", "energy_above_hull_meV_per_atom": 0, "magnetic_order": "ferromagnetic", "kind_of_order_is_decided_in_this_method": false}, "notes_on_the_results": {"notes": ["Europium's couplings are weak, so they can be sensitive to the PAW data, to the U, and to the orbitals on which that acts, which here are orthogonalised pseudo-atomic ones.", "In this calculation it is an insulator.", "All of one atom's couplings add up to: Eu +5.15 meV. The model fades them out between 7 and 14 Å, and each sum is of the faded ones, though the chief couplings are given whole.", "In the model this order is stable against every small turn, so no spiral, canting or other order lies lower.", "In one direction its order has next to no stiffness, since its layers or chains are hardly coupled or since couplings cancel, and a lone layer or chain of such spins never quite orders. So the Monte Carlo's figure is only an estimate: the temperature at which the order spreads across the finite sample that was simulated, or across one of its layers. Whether and where the real crystal orders would depend on its anisotropy and on quantum fluctuations, which are left out.", "The magnons are from linear spin-wave theory without anisotropy. Their stiffness is the geometric mean of three principal values that run from 0.11 to 3.9 meV Å².", "The response is on a k-mesh of 90 points, with a smearing of 0.05 eV.", "The remaining notes are on the crystal's structure and ground state.", "The magnetic order is undecided, since the lowest states are too close to rank with confidence.", "The gap depends on the order: in r²SCAN and on the same k-points, another state, with opposed spins and no net moment, has a gap that is 0.09 eV wider."]}, "run_times": {"this_property": ["r²SCAN+U single point (14 atoms, 75 k-points, spin-polarised, light settings): 11 s on 4 vCPUs (AMD EPYC).", "r²SCAN+U single point with exchange couplings (14 atoms, 90 k-points, spin-polarised): 4.0 min on 4 vCPUs (Intel Xeon).", "UppASD, classical Heisenberg Monte Carlo temperature scan with the model's ground state and spin waves (2 spins and 106 couplings per cell, supercells of some thousands of spins): 2.0 min on 2 vCPUs (AMD EPYC).", "Together these used 21 vCPU-minutes."]}}